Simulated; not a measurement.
{"formula": "Na3(CO3)Cl", "space_group": "R-3c", "property": "spin–orbit splittings at the band edges", "method": {"name": "r²SCAN with spin–orbit coupling", "program": "dft", "known_error": "In our tests on 11 semiconductors with no atom heavier than tellurium, r²SCAN's split-off energies were typically 5% under the measured ones (in Carrier and Wei, arXiv:cond-mat/0403409), while its gaps are usually too narrow, and its spin splittings have had only one test against measurement (Sakano et al., arXiv:1205.3005)."}, "notes": ["The bands, and so the gap, were made self-consistent with spin–orbit coupling, with no atom moved.", "The crystal has an inversion, which with time reversal keeps every level twofold, so no band's spins are split.", "The remaining notes are on the crystal's structure and ground state.", "The gap in r²SCAN is typically 20 to 30% too narrow, by our tests."], "structure": {"cell": {"a": 7.81, "c": 12.861}, "sites": [["Na", "18e", 0.3492, 0, 0.25], ["C", "6a", 0, 0, 0.25], ["O", "18e", 0.8344, 0, 0.25], ["Cl", "6b", 0, 0, 0]], "relaxed_in": "r²SCAN", "starting_structure": "a calculated one, made by putting other elements into a structure from the Materials Project or the Crystallography Open Database and relaxing it with the learned potential PET-OMat"}, "values": {"r²SCAN_gap_without_the_coupling_eV": 4.95, "r²SCAN_gap_with_the_coupling_eV": 4.95, "valence_top_at": "Γ", "conduction_bottom_at": "Γ", "valence_spin_splitting_meV": 0, "valence_spin_splitting_coefficient_α_eV_Å": 0, "conduction_spin_splitting_meV": 0, "conduction_spin_splitting_coefficient_α_eV_Å": 0}, "ground_state": {"method": "r²SCAN", "program": "dft", "energy_above_hull_meV_per_atom": 17, "magnetic_order": "none"}, "notes_on_the_results": {"notes": ["Without the coupling, neither edge is a threefold level that lies clear of the other bands, so no split-off energy is given."]}, "run_times": {"this_property": ["r²SCAN+SOC single point with band energies (16 atoms, 50 k-points, with a search for the band edges over many further k-points): 12 s on 16 vCPUs (Intel Xeon)."]}}